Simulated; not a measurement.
{"formula": "CuFeO", "space_group": "P4/nmm", "property": "Bader charges", "method": {"name": "r²SCAN, with Bader's analysis of the density", "program": "our DFT code", "known_error": "In our tests on over 100 crystals, our DFT code's and VASP's mean charges of an element differed by 0.01 e in the median, and by about 0.3 e at most, in perchlorates, where our DFT code's match a calculation with all the electrons."}, "notes": ["A Bader charge is not an oxidation state: in a salt it's usually smaller, and in an alloy it also counts how the atoms share the space.", "Our own script averages the atoms' charges, and gives any maximum of the density on a bond between two like atoms of a non-metal or metalloid to those atoms.", "Electrons between the atoms, as in an electride, count as an atom's unless the density has a maximum there.", "The remaining notes are on the crystal's structure and ground state.", "r²SCAN binds monovalent Cu in oxides too weakly against divalent Cu and the metal, by about 0.1 eV for each Cu atom in our test against measurement. So it makes Cu₂O unstable against CuO and Cu, though the real one is stable.", "Without a U, r²SCAN can turn an insulating oxide or halide with moments into a metal.", "r²SCAN can give a metal moments that are too large, or that the real one lacks, and can choose the wrong order.", "r²SCAN puts the magnetic metals Cr, Fe and Co too low in energy beside many of their compounds, so this crystal's energy above the hull may be too high."], "values": {"mean_charges_e": {"Cu": -0.01, "Fe": 1.31, "O": -1.3}, "mean_basin_volumes_Å3": {"Cu": 11.8, "Fe": 9.1, "O": 10.0}}, "structure": {"origin_choice": 2, "cell": {"a": 2.945, "c": 7.123}, "sites": [["Cu", "2c", 0.25, 0.25, 0.0833], ["Fe", "2c", 0.25, 0.25, 0.6811], ["O", "2c", 0.25, 0.25, 0.3734]], "relaxed_in": "r²SCAN", "starting_structure": "a calculated one from the Alexandria database"}, "ground_state": {"method": "r²SCAN", "program": "our DFT code", "energy_above_hull_meV_per_atom": 286, "magnetic_order": "antiferromagnetic"}, "notes_on_the_results": {"notes": ["The remaining notes are on the crystal's structure and ground state.", "The crystal's relaxation began in space group Pmmn with 6 atoms in the primitive cell, and ended within 0.03 Å of the higher symmetry of space group P4/nmm."]}, "run_times": {"this_property": ["Our DFT code, r²SCAN single point with Bader charges (6 atoms, 1,352 k-points, spin-polarised): 49 s on 4 vCPUs (AMD EPYC)."]}}